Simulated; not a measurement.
{"material": "amorphous In₆₉Zn₃₁ oxide", "nominal_atomic_percent": {"In": 29.42, "O": 57.36, "Zn": 13.22}, "how_its_cells_were_made": "The learned potential PET-MAD-S 1.6 cooled 6 melts of about 102 atoms (starting temperature 2900 to 3300 K) at 68 to 210 K/ps, with its pressure corrected to DFT's, to 45% of their starting temperature, and then to 300 K in a few ps. VASP, in r²SCAN+rVV10 without spin, then relaxed each glass's atoms and volume at 0 K. Springs kept the hot anions from pairing. So fast a quench leaves more disorder than a real glass has, and the composition may really crystallise or unmix.", "cell": "Number 4 of 6. One cell's values scatter about the glass's.", "atoms_in_the_cell": {"In": 30, "O": 59, "Zn": 14}, "structure": {"method": "A learned potential's quench, last relaxed in r²SCAN+rVV10 by our DFT code.", "cubic_cell_side_angstrom": 10.999, "positions_angstrom": {"In": [[0.25, 7.79, 10.6], [9.74, 10.94, 9.25], [5.45, 6.57, 10.19], [6.35, 9.57, 4.3], [8.38, 9.76, 1.39], [2.86, 10.98, 10.26], [8.13, 8.16, 9.35], [10.92, 5.65, 5.18], [4.2, 0.86, 5.0], [8.27, 5.41, 0.11], [2.72, 4.99, 3.73], [7.79, 5.26, 7.23], [2.76, 8.19, 8.57], [3.0, 8.29, 4.75], [5.94, 7.14, 2.52], [7.38, 1.53, 3.8], [8.39, 4.52, 3.23], [5.7, 4.17, 5.02], [7.04, 0.42, 6.92], [10.15, 10.62, 5.05], [1.66, 0.28, 6.98], [5.72, 8.33, 7.14], [2.22, 3.34, 7.0], [0.62, 2.22, 10.22], [0.58, 4.54, 1.39], [3.44, 8.87, 1.38], [5.12, 4.24, 1.77], [10.91, 5.29, 8.53], [0.41, 2.2, 3.62], [0.09, 7.79, 2.9]], "O": [[7.69, 4.9, 5.2], [6.93, 6.8, 8.27], [6.44, 3.29, 3.26], [8.82, 1.18, 7.77], [7.04, 9.67, 8.14], [9.69, 6.37, 9.9], [6.81, 7.81, 5.4], [5.02, 2.29, 0.99], [0.17, 1.48, 5.59], [2.2, 8.68, 10.62], [8.06, 10.92, 5.04], [9.25, 3.95, 7.96], [6.98, 5.44, 1.86], [5.38, 10.27, 6.07], [2.58, 10.33, 5.25], [2.85, 10.25, 8.32], [2.53, 10.95, 1.39], [1.95, 8.82, 2.92], [1.65, 6.67, 4.5], [9.22, 2.55, 3.49], [4.87, 10.4, 0.11], [3.51, 4.27, 5.51], [0.69, 4.28, 3.65], [2.75, 2.11, 10.47], [0.89, 4.34, 10.22], [7.25, 7.31, 0.01], [5.56, 0.36, 3.41], [6.08, 1.5, 8.85], [7.44, 8.61, 2.78], [10.34, 9.03, 1.23], [9.6, 6.24, 3.65], [4.53, 7.18, 1.0], [5.7, 4.46, 7.16], [8.02, 10.15, 10.42], [10.91, 10.09, 6.96], [10.16, 8.62, 4.58], [6.05, 2.0, 5.73], [3.45, 1.69, 6.83], [0.48, 2.35, 1.44], [10.04, 8.89, 9.14], [7.26, 3.99, 9.99], [2.98, 4.72, 8.33], [4.79, 5.53, 3.51], [2.85, 4.13, 1.8], [9.68, 6.64, 6.69], [0.48, 4.37, 6.67], [0.6, 0.07, 10.32], [0.02, 0.13, 3.13], [4.74, 8.08, 9.03], [0.87, 2.0, 8.1], [0.67, 6.59, 1.3], [7.81, 0.74, 1.81], [9.44, 4.22, 1.34], [3.76, 7.49, 6.58], [9.52, 1.81, 10.4], [4.73, 4.68, 10.66], [2.68, 1.69, 3.61], [0.99, 7.16, 8.45], [4.62, 8.6, 3.41]], "Zn": [[5.7, 0.57, 1.47], [9.28, 2.16, 1.34], [10.23, 2.49, 6.99], [4.05, 5.61, 7.02], [8.28, 2.63, 9.13], [0.48, 10.72, 1.23], [2.0, 10.78, 3.38], [5.14, 2.58, 7.5], [2.93, 4.13, 10.17], [8.61, 7.46, 4.93], [5.68, 2.89, 10.26], [2.97, 2.05, 1.57], [6.19, 10.58, 9.72], [10.66, 8.24, 7.34]]}}, "density": {"method": "The volume that VASP's r²SCAN+rVV10 gave after the learned potential's quench.", "known_error": "It was 4% from the measured density (root mean square) in 45 oxide glasses and dense films.", "g_per_cm3": 6.62}, "thermal_conductivity": {"method": "Calculated by the harmonic theory of Allen and Feldman, in r²SCAN+rVV10 without spin, by our plane-wave PAW DFT code. That relaxed the cell's atoms again at its volume, to 0.003 eV/Å, and found its force constants by perturbation theory, at 500 eV and Γ. They were interpolated to 4×4×4 wavevectors, with the long-ranged forces of the Born charges. A mode's diffusivity sums its couplings to the others by the heat flux, and we gave that sum's delta function a Gaussian's standard deviation of 0.94 meV, which is four spacings of the lower half of the modes. The modes have Bose–Einstein statistics, and the structure is frozen at every temperature. Anharmonicity, the long free paths of sound waves, any electrons' heat and a film's interfaces are left out.", "known_error": "It usually reads low, and it failed its check on films. For about 55 bulk oxide glasses at room temperature, it gave a median 0.8 of the measured value, and 0.65 to 1.1 for eight in ten. About a quarter of those were measured as diffusivities, which we multiplied by our own heat capacities. For 19 oxide and nitride films the median was 0.8 too, but that range was 0.5 to 1.6, and it predicted the changes between one laboratory's films no better than assuming none. In–Zn and In–Ga–Zn oxides read 0.45 to 0.75, and no oxide of Hf or Zr could be checked. Other temperatures are nearly unchecked, and the cold values can be much lower still, as Si₃N₄'s was at 100 K.", "at_300_k_w_per_m_k": 0.817, "along_x_y_and_z_at_300_k_w_per_m_k": [0.779, 0.84, 0.831], "by_temperature_w_per_m_k": {"100 K": 0.462, "150 K": 0.607, "200 K": 0.706, "250 K": 0.772, "300 K": 0.817, "400 K": 0.87, "500 K": 0.898, "600 K": 0.914}}, "dielectric_response": {"method": "Perturbation theory in r²SCAN+rVV10 by our DFT code, on a shifted 2×2×2 mesh, with the ions' part from the harmonic modes at Γ. One soft mode can dominate that part in a cell.", "known_error": "These weren't themselves checked against measurements. In 356 oxide cells both constants were a median 2% above those of a method in VASP, whose static constant erred by about 25% against measured oxides. That one was 1.6 to 1.8 times too high for five of nine films with much La or Zr, and only 0.4 to 0.6 of the four highest measured constants, those of Nb₂O₅, SrTa₂O₆, LaLuO₃ and a bismuth borate.", "electronic_dielectric_constant": 4.55, "static_dielectric_constant": 15.3, "mean_born_charges_e": {"In": 3.24, "O": -2.15, "Zn": 2.14}}, "notes_on_the_results": {"remarks": ["3 of the 6 melts showed Bragg peaks at first, and ended amorphous only when cooled again, faster."]}, "run_times": ["r²SCAN+rVV10 relaxation, perturbation theory with a field and Allen–Feldman sums in our DFT code (103 atoms): 777 s on 16 vCPUs (AMD EPYC)."]}